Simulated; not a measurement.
{"material": "amorphous Si₇₁Al₂₃B₆ oxide", "family": "silicate glasses and oxynitrides", "design": {"base": "Si", "second": "B", "second_percent": 6, "third": "Al", "third_percent": 23, "fourth": null, "fourth_percent": 0, "nitrogen": 0}, "nominal_atomic_percent": {"Al": 8.06, "B": 2.1, "O": 64.97, "Si": 24.87}, "method": "One cell of this glass, which learned potentials quenched from the melt and DFT then relaxed. One cell's values scatter about the glass's. Springs kept the hot anions from pairing. So fast a quench leaves more disorder than a real glass has, and the composition may really crystallise or unmix. VASP then calculated the cells in r²SCAN+rVV10 at one k-point, without spin. A cell counts as relaxed if no force is over 0.15 eV/Å. A learned potential proposes how the ions follow a strain or a field, and directions in which it slides are pinned. That can leave one cell's modulus a fifth too high. The moduli are Voigt's averages, an upper bound. Neighbours are counted within 1.32 times the cation's usual distance to its three nearest anions, and their means are over the cations. The mean bond length averages each kind of bond's median. The formation energy is from the elements' crystals and molecules, whose runs had their own cutoff and k-meshes, with no correction. The electrons' responses are plain r²SCAN's. The spectrum is of independent electrons on a finer mesh, with the empty bands raised by HSE06's shift. Tauc's line is fitted where α is 30,000 to 200,000 per cm, and no gap is given where it ends well below the cells' lowest transitions. The index is at 633 nm, from ε∞ in a finite field, with that spectrum's dispersion.", "check_against_measurements": {"summary": "Against measurements on dense films and bulk glasses of oxides and oxynitrides, this method's mean error, and its root-mean-square error in a change, were: density 1% low and 5% (45 cases); Young's modulus 18% low and 21% (29 cases); index 1% high and 3% (34 cases); dielectric constant κ 3% low and 37% (76 cases); Tauc gap 13% low and 23% (31 cases, and 1 with no value). Over amorphous materials of all sorts, they were 1% high and 2% for 50 bond lengths, and 1% high and 13% for 53 coordination numbers. No formation energy or thermal conductivity was compared.", "properties": {"density": {"bar": "met", "least_change_taken_as_resolved": "12%"}, "Young's modulus": {"bar": "missed, with an error in a change of 21% (23% among films), against a bar of 11% and 64% for predicting no change", "least_change_taken_as_resolved": "26%"}, "refractive index": {"bar": "missed, with an error in a change of 4.1% among films, against a bar of 3.5% and 19% for predicting no change", "least_change_taken_as_resolved": "7%"}, "dielectric constant κ": {"bar": "missed, with an error in a change of 37% (45% among films), against a bar of 15% and 90% for predicting no change", "least_change_taken_as_resolved": "57%"}, "Tauc gap": {"bar": "missed, with an error in a change of 23%, against a bar of 9% and 39% for predicting no change", "least_change_taken_as_resolved": "26%"}, "mean bond length": {"bar": "missed, with an error in a change of 2.7% among films, against a bar of 2% and 22% for predicting no change", "least_change_taken_as_resolved": "4%"}, "mean coordination number": {"bar": "missed, with an error in a change of 13% (15% among films), against a bar of 10% and 69% for predicting no change", "least_change_taken_as_resolved": "17%"}}}, "atoms_in_the_cell": {"Al": 8, "B": 2, "O": 63, "Si": 24}, "density_g_per_cm3": 2.302, "youngs_modulus_gpa": 59.227, "mean_coordination": 3.971, "mean_bond_length_angstrom": 1.64, "formation_energy_ev_per_atom": -2.965, "bulk_modulus_gpa": 28.772, "shear_modulus_gpa": 25.597, "failures": [], "structure_from_the_learned_potential": {"cubic_cell_side_angstrom": 11.19, "positions_angstrom": {"Al": [[3.792, 8.966, 7.84], [8.003, 2.58, 2.188], [4.087, 5.263, 10.802], [9.3, 0.079, 1.705], [0.776, 9.495, 7.84], [7.657, 9.628, 10.619], [10.515, 0.079, 10.077], [4.57, 5.591, 4.027]], "B": [[0.969, 9.324, 5.185], [7.093, 4.893, 9.57]], "O": [[3.329, 6.668, 2.72], [4.726, 0.134, 1.711], [2.971, 4.812, 0.861], [6.344, 10.7, 10.851], [4.104, 3.675, 9.87], [8.776, 2.928, 7.549], [10.046, 3.243, 9.877], [7.334, 3.418, 3.504], [3.071, 9.189, 1.576], [10.493, 5.2, 0.28], [10.084, 7.801, 0.603], [2.042, 8.186, 8.227], [11.172, 8.357, 5.217], [5.244, 7.835, 1.282], [10.692, 3.503, 4.057], [9.395, 1.609, 2.801], [1.712, 4.686, 3.118], [1.465, 9.737, 3.984], [1.304, 5.632, 8.036], [0.864, 10.56, 9.418], [5.582, 1.965, 0.057], [1.113, 6.679, 1.391], [9.368, 1.644, 5.383], [5.022, 8.08, 8.638], [6.808, 3.535, 9.52], [8.333, 5.242, 9.999], [7.367, 0.946, 1.654], [6.828, 2.536, 5.871], [10.222, 1.029, 8.52], [10.095, 0.738, 0.327], [8.498, 3.538, 0.86], [8.424, 9.614, 1.119], [7.332, 8.138, 9.878], [5.901, 5.959, 2.988], [8.043, 0.395, 7.154], [7.332, 7.186, 7.441], [10.895, 6.086, 3.982], [8.981, 6.996, 5.503], [6.504, 7.851, 5.124], [4.178, 6.687, 5.287], [10.239, 9.773, 7.515], [1.268, 4.641, 5.637], [4.948, 4.0, 4.599], [9.381, 8.081, 3.164], [4.345, 9.15, 6.239], [7.087, 5.193, 5.578], [3.281, 10.494, 8.481], [2.931, 11.137, 11.037], [4.562, 8.785, 3.688], [0.433, 1.031, 4.144], [8.919, 10.444, 9.559], [0.216, 3.25, 7.602], [1.426, 9.888, 6.313], [10.649, 10.468, 2.487], [2.26, 1.649, 9.205], [5.642, 5.436, 0.406], [2.816, 3.55, 7.486], [3.174, 6.335, 9.796], [0.586, 7.086, 10.025], [2.03, 0.317, 2.214], [7.719, 7.002, 1.39], [4.846, 1.892, 8.574], [6.16, 5.771, 9.135]], "Si": [[0.523, 4.732, 4.212], [6.532, 3.82, 4.837], [5.506, 2.7, 9.846], [10.307, 1.947, 4.109], [2.416, 0.051, 9.548], [10.125, 2.708, 8.388], [9.297, 4.274, 10.905], [6.008, 0.568, 0.795], [4.888, 8.137, 5.154], [3.397, 2.663, 8.668], [1.391, 4.286, 7.182], [0.818, 10.962, 3.16], [11.155, 6.663, 0.262], [2.231, 5.67, 1.948], [9.222, 10.883, 7.988], [6.44, 7.373, 8.78], [8.175, 1.901, 6.434], [7.432, 6.764, 5.889], [3.215, 10.796, 1.392], [8.884, 8.089, 1.64], [10.107, 7.416, 4.453], [1.847, 6.763, 9.059], [6.174, 6.489, 1.509], [4.054, 8.155, 2.32]]}}, "structure_relaxed_by_dft": {"cubic_cell_side_angstrom": 11.145, "positions_angstrom": {"Al": [[3.768, 8.95, 7.758], [7.978, 2.591, 2.188], [4.114, 5.245, 10.744], [9.235, 0.106, 1.701], [0.771, 9.453, 7.803], [7.612, 9.59, 10.582], [10.463, 0.084, 10.05], [4.548, 5.602, 4.007]], "B": [[0.97, 9.266, 5.163], [7.047, 4.864, 9.533]], "O": [[3.338, 6.612, 2.736], [4.714, 0.11, 1.726], [3.004, 4.779, 0.85], [6.32, 10.69, 10.788], [4.079, 3.665, 9.801], [8.716, 2.916, 7.511], [10.026, 3.257, 9.818], [7.298, 3.415, 3.504], [3.055, 9.131, 1.562], [10.466, 5.221, 0.264], [10.076, 7.82, 0.646], [2.045, 8.15, 8.156], [11.143, 8.28, 5.225], [5.209, 7.753, 1.214], [10.651, 3.473, 4.119], [9.361, 1.618, 2.8], [1.691, 4.628, 3.082], [1.445, 9.656, 3.942], [1.308, 5.575, 8.07], [0.85, 10.507, 9.39], [5.523, 1.975, 0.081], [1.158, 6.662, 1.377], [9.299, 1.588, 5.38], [4.995, 8.047, 8.536], [6.779, 3.498, 9.474], [8.288, 5.228, 9.949], [7.34, 0.958, 1.654], [6.75, 2.509, 5.852], [10.168, 1.021, 8.485], [10.016, 0.777, 0.322], [8.485, 3.548, 0.865], [8.361, 9.593, 1.127], [7.26, 8.091, 9.874], [5.9, 5.967, 2.993], [7.965, 0.384, 7.159], [7.345, 7.127, 7.45], [10.84, 6.056, 3.891], [8.97, 6.89, 5.497], [6.525, 7.844, 5.142], [4.19, 6.699, 5.282], [10.193, 9.725, 7.468], [1.264, 4.717, 5.617], [4.887, 3.996, 4.554], [9.312, 8.084, 3.199], [4.347, 9.189, 6.171], [7.015, 5.16, 5.589], [3.25, 10.459, 8.424], [2.943, 11.095, 10.984], [4.62, 8.739, 3.629], [0.419, 0.987, 4.157], [8.888, 10.372, 9.527], [0.206, 3.229, 7.52], [1.426, 9.861, 6.278], [10.586, 10.425, 2.453], [2.226, 1.653, 9.164], [5.675, 5.35, 0.411], [2.81, 3.517, 7.408], [3.186, 6.346, 9.788], [0.599, 7.128, 9.987], [2.012, 0.31, 2.198], [7.716, 6.973, 1.387], [4.817, 1.849, 8.536], [6.089, 5.735, 9.106]], "Si": [[0.516, 4.716, 4.189], [6.467, 3.797, 4.826], [5.472, 2.673, 9.804], [10.256, 1.917, 4.126], [2.399, 0.054, 9.507], [10.077, 2.703, 8.334], [9.275, 4.281, 10.853], [5.977, 0.578, 0.803], [4.912, 8.143, 5.127], [3.376, 2.644, 8.61], [1.386, 4.277, 7.142], [0.803, 10.899, 3.139], [11.135, 6.682, 0.27], [2.243, 5.62, 1.935], [9.169, 10.827, 7.954], [6.398, 7.333, 8.749], [8.097, 1.877, 6.417], [7.418, 6.714, 5.894], [3.203, 10.743, 1.386], [8.852, 8.086, 1.662], [10.069, 7.366, 4.442], [1.86, 6.753, 9.034], [6.18, 6.438, 1.494], [4.055, 8.101, 2.286]]}}, "run_times": ["melt and quench on the learned potential PET-MAD-S 1.6 (with VASP's single points, to correct its pressure), 6 runs (97 to 100 atoms): 5,234 to 7,114 s each on 4 vCPUs (AMD EPYC).", "r²SCAN+rVV10 relaxation in VASP, 6 runs (97 to 100 atoms): 274 to 478 s each on 16 vCPUs (AMD EPYC, Intel Xeon).", "r²SCAN response to a field in VASP, 4 runs (100 atoms): 696 to 1,633 s each on 16 vCPUs (AMD EPYC, Intel Xeon).", "r²SCAN response to a field in VASP (again, by damped steps, as the Born charges had missed their sum rule), 2 runs (100 atoms): 873 to 2,419 s each on 16 vCPUs (Intel Xeon).", "r²SCAN+rVV10 force constants in VASP, 4 runs (100 atoms): 382 to 654 s each on 16 vCPUs (AMD EPYC, Intel Xeon).", "r²SCAN+rVV10 elastic constants in VASP, 6 runs (97 to 100 atoms): 630 to 1,080 s each on 16 vCPUs (AMD EPYC, Intel Xeon).", "HSE06 levels in VASP, 4 runs (100 atoms): 134 to 160 s each on 16 vCPUs (AMD EPYC, Intel Xeon).", "r²SCAN optical spectrum in VASP, 4 runs (100 atoms): 368 to 697 s each on 16 vCPUs (AMD EPYC, Intel Xeon).", "r²SCAN response to a field in VASP (again, by damped steps, as the Born charges had missed their sum rule), with no result: 1,264 s on 16 vCPUs (Intel Xeon)."]}